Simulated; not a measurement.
{"formula": "FeSb(P2O7)2", "space_group": "Pna2_1", "property": "Mössbauer parameters", "of": {"nucleus": "121Sb"}, "method": {"name": "r²SCAN", "program": "dft", "known_error": "In our tests its isomer shifts missed 16 measured ones by 0.5 mm/s on average, and its quadrupole couplings missed 83 measured ones of various elements, three of them Sb's, by 10% in the median."}, "notes": ["The parameters are for atoms at rest. Velocities are for the γ ray of 37.13 keV. They are calculated without the U, on the structure and in the magnetic order that r²SCAN+U gave. The coupling is eQVzz, for the ground level's tabulated quadrupole moment Q of −543 mb (Stone, IAEA, INDC(NDS)-0833, 2021).", "The hyperfine field rests on the calculated magnetic order, leaves out its orbital and dipolar parts, and isn't given as a value. At Sb in Pd₂MnSb it was 15% too large (Phys. Rev. C 13, OSTI 7362589).", "The isomer shift is against InSb, from the density at the nucleus by a straight line that is fitted to the measured shifts of 16 sites. In our tests that line put InSb itself at +0.47 mm/s, and not at zero. How well it ranks similar crystals hasn't been tested.", "Spin–orbit coupling is left out, which can move the gradients at and beside Sb. In our tests it moved some heavy elements' by next to nothing, and Bi's in Bi₂Se₃ by over half.", "The gradients are those of the magnetic state, whose order, uneven filling of the orbitals or slight distortion can give a site a gradient or an asymmetry that the structure's symmetry forbids.", "The remaining notes are on the crystal's structure and ground state.", "In our tests on oxides, the gap in r²SCAN with a U missed measured ones by 0.5 eV on average, and was about as often too wide as too narrow.", "r²SCAN+U can choose the wrong magnetic order, or give one to a crystal that really has none."], "structure": {"cell": {"a": 7.88, "b": 15.943, "c": 7.901}, "sites": [["Fe", "4a", 0.0109, 0.1263, -0.0012], ["Sb", "4a", 0.0211, 0.3771, 0.4961], ["P", "4a", 0.0929, 0.8148, 0.1103], ["P", "4a", 0.1003, 0.5682, 0.3751], ["P", "4a", 0.1069, 0.3253, 0.1081], ["P", "4a", 0.1223, 0.0728, 0.3975], ["O", "4a", 0.0125, 0.3163, 0.2815], ["O", "4a", 0.0245, 0.4265, 0.7239], ["O", "4a", 0.01, 0.4056, 0.0318], ["O", "4a", 0.024, 0.9983, 0.4555], ["O", "4a", 0.0612, 0.1545, 0.5008], ["O", "4a", 0.068, 0.249, 0.0048], ["O", "4a", 0.069, 0.7195, 0.1199], ["O", "4a", 0.103, 0.8549, 0.2793], ["O", "4a", 0.1201, 0.0965, 0.2139], ["O", "4a", 0.1389, 0.4746, 0.4049], ["O", "4a", 0.1917, 0.5644, 0.9593], ["O", "4a", 0.2107, 0.8511, 0.6235], ["O", "4a", 0.2388, 0.1163, 0.8621], ["O", "4a", 0.2481, 0.3302, 0.5058]], "relaxed_in": "r²SCAN+U (U = 2.5 eV on Fe)", "starting_structure": "a calculated one from the Materials Project"}, "values": {"sites": {"Sb": {"isomer_shift_mm_per_s": 9.78, "quadrupole_coupling_mm_per_s": -1.47, "Vzz_1e21_V_per_m2": 3.35, "asymmetry": 0.3, "Vzz_axis": "at 54° to its shortest bond (to O)", "contact_hyperfine_field_T": null}}}, "ground_state": {"method": "r²SCAN+U", "program": "dft", "energy_above_hull_meV_per_atom": 6, "magnetic_order": "antiferromagnetic"}, "notes_on_the_results": {"notes": ["At Sb the calculation gives a contact hyperfine field of size 0.3 T.", "By Löwdin's projections, Sb's valence shell holds 0.91 s and 1.65 p electrons, of which the p orbital along the axis of Vzz holds 0.54 electrons, and the two across it 0.55 each on average. These counts move charge from anions to cations, so they compare only between sites with like neighbours, and to about 0.03 electron. In our tests an imbalance of under 0.2 electron followed the gradient poorly. In a few test crystals an s electron was worth about −19 mm/s of shift, and a p electron +1."]}, "run_times": {"this_property": ["r²SCAN single point, 2 runs (80 atoms, spin-polarised): 24 s (8 k-points) and 2.0 min (48 k-points) on 16 vCPUs (AMD EPYC).", "r²SCAN single point with electric field gradients (80 atoms, 48 k-points, spin-polarised): 4.2 min on 16 vCPUs (AMD EPYC).", "r²SCAN single point (80 atoms, 48 k-points, spin-polarised): 14 min on 16 vCPUs (Intel Xeon).", "Together these used 5.5 vCPU-hours."]}}